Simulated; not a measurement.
{"formula": "ZrNb3O6", "space_group": "R-3", "property": "surface energy and band edges", "of": {"face": "(1 0 -1 1)", "termination": "O, with O at 0.35 Å and ZrNb at 0.82 Å beneath it as cut"}, "method": {"name": "r²SCAN on a slab, with HSE06 for the band edges that are marked so", "program": "dft", "known_error": "In our tests on ten faces, ionisation energies were on average 0.4 eV off in HSE06 and 0.8 in r²SCAN, and up to 1.1 and 1.7 too low (MgO), and seven faces' affinities 0.3 and 0.4 eV off on average, and up to 0.9 and 1.2; the surface energy is untested."}, "notes": ["The cut breaks 4.5 Nb–O (2.31 Å) and 4.5 Zr–O (2.02 Å) bonds per nm², for the two new faces together.", "The slab is bare and stoichiometric. A learned potential (PET-OMat) chose its cut and starting positions, from which r²SCAN relaxed it, with its middle held. A reconstruction may have been missed.", "The remaining notes are on the crystal's structure and ground state.", "The gap in r²SCAN is typically 20 to 30% too narrow, by our tests."], "structure": {"cell": {"a": 8.179, "c": 14.559}, "sites": [["Zr", "6c", 0, 0, 0.2232], ["Nb", "18f", 0.0217, 0.2094, 0.4224], ["O", "18f", 0.0219, 0.2042, 0.6722], ["O", "18f", 0.0799, 0.503, 0.8302]], "relaxed_in": "r²SCAN", "starting_structure": "a guess, made by putting other elements into another crystal's structure, and relaxing or resizing it with learned potentials", "slab": {"atoms": 60, "thickness_A": 19.1, "surface_cell": {"a": 6.77, "b": 6.77, "gamma": 105.7}}}, "values": {"surface_energy_J_per_m2": 1.0, "ionisation_energy_eV": 4.26, "electron_affinity_eV": 3.04, "ionisation_energy_hse06_eV": 4.62, "electron_affinity_hse06_eV": 2.69, "gap_at_face_eV": 1.22, "tensile_surface_stress_averaged_over_directions_N_per_m": -0.3, "outer_atoms_move_out_from_slab_middle_A": {"O": -0.04}}, "ground_state": {"method": "r²SCAN", "program": "dft", "energy_above_hull_meV_per_atom": 0, "magnetic_order": "none"}, "run_times": {"this_property": ["The learned potential PET-OMat, first guess at the structure, which DFT may not use (20 atoms): 13 s on 4 vCPUs (AMD EPYC).", "The learned potential PET-OMat, screening and relaxations of candidate slabs, 4 runs: from 77 s (at most 128 atoms, 1 face) to 9.1 min (at most 128 atoms, 14 faces) on 16 vCPUs, summing to 17 min.", "r²SCAN relaxation in a fixed cell, 9 runs (cell with vacuum): from 20 s (40 atoms, 9 k-points, 6 steps) to 7.2 min (160 atoms, 12 k-points, 10 steps) on 16 vCPUs, summing to 16 min.", "r²SCAN single point, 12 runs: from 13 s (40 atoms, 9 k-points, cell with vacuum) to 5.8 min (160 atoms, 24 k-points, cell with vacuum) on 16 vCPUs (AMD EPYC), summing to 17 min.", "r²SCAN single point, 4 runs: from 20 s (20 atoms, 36 k-points) to 34 s (20 atoms, 72 k-points) on 4 vCPUs (AMD EPYC), summing to 1.9 min.", "r²SCAN single point with band energies, 3 runs (cell with vacuum): from 35 s (60 atoms, 9 k-points, bands at 20 k-points) to 3.3 min (160 atoms, 6 k-points, bands at 11 k-points) on 16 vCPUs (AMD EPYC), summing to 5.3 min.", "r²SCAN single point with band energies, 2 runs (20 atoms, bands at 1 k-point): 12 s (3×3×3 k-mesh) and 19 s (4×4×4 k-mesh) on 4 vCPUs (AMD EPYC).", "HSE06 single point with band energies (20 atoms, 4×4×4 k-mesh, bands at 1 k-point): 36 s on 16 vCPUs (AMD EPYC).", "HSE06 single point, 2 runs (4 k-points, cell with vacuum): 5.9 min (40 atoms) and 28 min (60 atoms) on 16 vCPUs (AMD EPYC).", "HSE06 single point, 2 runs (100 atoms, cell with vacuum): 21 min (2 k-points) and 2.0 h (6 k-points) on 32 vCPUs (AMD EPYC).", "Together these used 98 vCPU-hours.", "These runs were for 4 cuts of its faces together."]}}